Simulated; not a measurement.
{"step": "cyclo[CH(SiH)CHCHCHCH]* → (Cp)* + SiH*", "abbreviations": {"Cp": "cyclopentadienyl, C5H5"}, "face": "MnP-type RhSi(011)", "about": "Part of a network of reactions for the thermal atomic layer deposition of RhSi on itself. The slab was cut from the crystal at rev-vdW-DF2's lattice (a = 5.570, b = 3.107, c = 6.393 Å), and is 7.0 Å thick, with its lowest 50% of atoms held and Si outermost. In rev-vdW-DF2 it had the lowest surface energy of 38 endings of 9 low-index faces that aren't polar, each in its smallest cell, at chemical potentials midway between those of the film's equilibria with its two neighbouring solids. In rev-vdW-DF2's tests of this slab with Cl, CO and an adatom, a finer k-mesh than the energies' moved an energy of adsorption by up to 0.02 eV (1.2%), and more held layers by 0.05 eV (3.8%), where the percentages are of those energies' mean size. The film is taken to be this form of the crystal, though it may grow in another, or be amorphous.", "method": "Plane-wave PAW DFT in our DFT code. rev-vdW-DF2 made the structures and vibrations, from starts that learned potentials proposed, and r²SCAN+rVV10, optB88-vdW and RPBE are single points on those structures. optB88-vdW is close kin to rev-vdW-DF2, so their agreement shows little, and RPBE has no dispersion, so it binds large fragments too weakly. A star marks what is adsorbed. Each fragment is alone in its cell on a clean face, where a film that grows is crowded and rough. Energies are electronic, with no zero-point energy unless they say so. The slab is Rh48Si48, with its lowest 48 atoms held, in a cell of 1.58 nm² by 25 Å, with a dipole correction. Its k-mesh is 2×2 shifted for structures and 2×2 shifted for energies, which are extrapolated from a Gaussian smearing of 0.2 eV. Each energy had a search for lower electronic states. rev-vdW-DF2's also tested for a magnet, and the other methods have spin only where it found one. Wavenumbers are with the slab held still, so by the reduced mass the stretch of a bond to one of its atoms is too low, by up to about half where that atom is much the lighter. Reactants and products are each at their lowest found, and apart, from runs that aren't among those timed here. Atoms count as bonded within 1.22 times the sum of their covalent radii plus 0.1 Å, and hollows of different stacking aren't told apart.", "search": "The learned potential PET-MAD began 18 scans and 40 guesses with the bonds half made, and refined the lowest, which it also tried at 24 other places. Another learned potential climbed from 32 copies of the lowest tops. DFT tried 1 of the lowest paths, and a lower one may exist. Moves between sites and conformers are taken to be faster than the step. One calculator jumped between all these structures, which is the likely cause of any warning on its trajectory's energy.", "known_errors": ["Against 15 barriers of small molecules on Ru, Rh, Ir and NiAl, derived from measurements (three are those of functionals that match molecular beams, one of them RPBE), the mean absolute error was 0.41 eV (46% of the mean size) in rev-vdW-DF2, 0.50 (55%) in r²SCAN+rVV10, 0.35 (39%) in optB88-vdW and 0.16 (18%) in RPBE. On average rev-vdW-DF2 put the 7 from the gas 0.56 eV (77%) too low, the 5 splittings on the surface 0.29 eV (31%) too low and the 3 recombinations 0.28 eV (22%) too high. In rev-vdW-DF2, 29 differences between them of over 0.2 eV (0.87 on average) were 58% off, and 86% had the right sign. So rev-vdW-DF2 missed our pass mark (0.2 eV and 25%, with differences under 50% off and 85% right in sign). RPBE met it. Trends between faces are barely tested. No measured case had a halogen, a precursor or a large ligand, or was on Mo or a silicide.", "A random 162 steps were searched again on PET-MAD alone, about three times as hard and from another seed. In rev-vdW-DF2 its top was over 0.1 eV lower (about 14% of a typical barrier) in 24, and that much higher in 11. Only 10 of the lower ones were converged saddles that lead to the products, and those were at most 0.5 eV lower.", "As a test of the program alone, VASP made r²SCAN+rVV10 single points on the same structures for 1099 steps of smaller fragments without spin. Its barriers differed from our DFT code's by a mean 0.004 eV (0.6% of their mean size), and by at most 0.03."], "outcome": "The top is a saddle that was converged on DFT's forces, with a negative curvature along its mode. DFT relaxations from its two sides gave the structures before and after it. Those could stop at 0.05 eV/Å, so either may be a shelf and no true minimum.", "top_above_the_reactants_eV": {"rev-vdW-DF2": 0.65, "r²SCAN+rVV10": 0.69, "optB88-vdW": 0.71, "RPBE": 0.58, "range": "0.13 eV, 20% of their mean size (0.06 eV without RPBE)"}, "reaction_energy_eV": {"rev-vdW-DF2": 0.51, "r²SCAN+rVV10": 0.56, "optB88-vdW": 0.46, "RPBE": 0.19, "range": "0.37 eV, 86% of their mean size (0.10 eV without RPBE)", "signs": "agree"}, "rates": {"about": "By transition-state theory, at kT/h over the highest in free energy of the top and the two sides, with no tunnelling, diffusion or count of equivalent paths. Where two fragments meet, a constant is per site, and is to be multiplied by both coverages. The adsorbate's atoms vibrate harmonically on a rigid slab, with imaginary modes and those under 50 cm⁻¹ raised to that, which understates the entropy of what is loosely bound.", "°C": [200, 300, 400], "forward": {"rev-vdW-DF2_zero_point_change_to_the_top_eV": -0.05, "rev-vdW-DF2_prefactor_over_the_top_at_300_°C_per_s": "8.9e+12", "log10_rate_constant_per_s": {"rev-vdW-DF2": [6.5, 7.7, 8.5], "r²SCAN+rVV10": [6.1, 7.3, 8.2], "optB88-vdW": [5.9, 7.2, 8.1], "RPBE": [7.3, 8.3, 9.1], "range": [1.4, 1.1, 1.0], "range_without_RPBE": [0.6, 0.5, 0.4]}}, "backward": {"rev-vdW-DF2_zero_point_change_to_the_top_eV": -0.03, "rev-vdW-DF2_prefactor_over_the_top_at_300_°C_per_s": "3.1e+11", "log10_rate_constant_per_s": {"rev-vdW-DF2": [10.4, 10.5, 10.7], "r²SCAN+rVV10": [10.4, 10.6, 10.7], "optB88-vdW": [9.2, 9.6, 9.8], "RPBE": [7.7, 8.4, 8.8], "range": [2.7, 2.2, 1.9], "range_without_RPBE": [1.2, 1.0, 0.9]}}}, "in_rev-vdW-DF2": {"apart": {"cyclo[CH(SiH)CHCHCHCH]*": "Si to 2 Rh; C to 1 Si (×2); C to 1 Rh", "(Cp)*": "C to 1 Si", "SiH*": "Si to 4 Rh and 2 Si"}, "along_the_path": {"before": {"eV_against_the_top_on_the_structures_mesh": -0.08, "parting_Si1–C3_Å": 2.0, "bonded": "Si to 2 Rh and 2 Si; C to 1 Rh; C to 1 Si"}, "top": {"eV_against_the_top_on_the_structures_mesh": 0.0, "parting_Si1–C3_Å": 2.21, "bonded": "Si to 2 Rh and 2 Si; C to 1 Si (×2); C to 1 Rh"}, "after": {"eV_against_the_top_on_the_structures_mesh": -0.11, "parting_Si1–C3_Å": 3.07, "bonded": "Si to 3 Rh and 2 Si; C to 1 Si (×2); C to 1 Rh"}}, "at_the_top": {"bonds_to_the_slab_Å": {"Si1–Rh(s)": [2.32, 2.45], "Si1–Si(s)": [2.77, 2.78], "C7–Si(s)": [2.06], "C9–Rh(s)": [2.22], "C11–Si(s)": [1.93]}, "own_bonds_Å": {"Si1–H2": 1.51, "Si1–C3": 2.21, "C3–C5": 1.41, "C5–C7": 1.43, "C7–C9": 1.52, "C3–C11": 1.51, "C9–C11": 1.52}, "bader_charge_e": -0.46, "bader_charges_e": {"Si1": 1.31, "C3": -0.29, "C5": -0.03, "C7": -0.42, "C9": -0.1, "C11": -0.56}, "work_function_eV": {"clean": 4.84, "with_it": 4.23}, "d_band_centre_of_the_bonded_atoms_when_clean_eV": -2.07, "largest_move_of_a_slab_atom_Å": 0.21, "wavenumbers_cm-1": "108i 117 159 165 217 253 293 328 359 466 559 614 633 720 753 768 810 826 880 891 903 980 982 1026 1045 1183 1208 1248 1325 1399 2022 2976 3020 3032 3054 3089", "structure_Å": "Si1 0.00 0.00 1.09; H2 -1.03 0.60 2.02; C3 1.08 -1.17 2.62; H4 1.11 -0.34 3.33; C5 0.16 -2.22 2.77; H6 -0.81 -2.13 3.26; C7 0.59 -3.41 2.09; H8 0.33 -4.39 2.51; C9 2.01 -3.16 1.62; H10 2.76 -3.92 1.88; C11 2.33 -1.71 1.97; H12 3.26 -1.55 2.54; Si(s) -0.61 0.90 -1.46; Rh(s) 0.01 -1.36 -0.80; Rh(s) 1.57 1.16 -0.40; Si(s) 2.42 -1.02 0.17; Si(s) -0.24 -3.57 0.20; Rh(s) 2.02 -3.37 -0.59"}}, "run_times": ["a search for a fragment's poses with the learned potential PET-MAD (108 atoms): 611 s on 16 vCPUs (AMD EPYC).", "a search for a step's saddles with the learned potential PET-MAD (108 atoms): 1,622 s on 16 vCPUs (AMD EPYC).", "rev-vdW-DF2 search for a saddle and its ends in our DFT code, with the learned potential PET-MAD choosing the steps (108 atoms): 529 s on 16 vCPUs (AMD EPYC).", "rev-vdW-DF2 relaxation of a slab in our DFT code (96 atoms): 34 s on 16 vCPUs (AMD EPYC).", "rev-vdW-DF2 single point on a slab in our DFT code, with a search for lower electronic states, 3 runs (96 to 108 atoms): 30 to 299 s each on 16 vCPUs (AMD EPYC).", "r²SCAN+rVV10 single point on a slab in our DFT code, with a search for lower electronic states, 2 runs (96 to 108 atoms): 138 to 373 s each on 16 vCPUs (AMD EPYC, Intel Xeon).", "optB88-vdW single point on a slab in our DFT code, with a search for lower electronic states, 2 runs (96 to 108 atoms): 26 to 52 s each on 16 vCPUs (AMD EPYC, Intel Xeon).", "RPBE single point on a slab in our DFT code, with a search for lower electronic states, 2 runs (96 to 108 atoms): 19 to 68 s each on 16 vCPUs (AMD EPYC, Intel Xeon).", "searches for saddles and their ends with a learned potential, and not DFT (108 atoms): 15 s on one shared H100.", "rev-vdW-DF2 force constants of an adsorbate by finite differences in our DFT code, 2 runs (108 atoms): 860 to 2,136 s each on 16 vCPUs (AMD EPYC, Intel Xeon)."]}